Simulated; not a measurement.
{"formula": "KSrPmCl6", "space_group": "P-31c", "property": "orbital make-up of the electronic states", "method": {"name": "r²SCAN+rVV10, with Löwdin's projections of the states", "program": "our DFT code", "known_error": "In our tests on 61 crystals, our DFT code and VASP agreed within 0.05 eV on a centre and 1 point on a share nine times in ten, but another choice of orbitals often changes a share by 10 to 60% of itself, and typically moves a centre by 0.1 eV, or by 0.3 for an early metal's d and 0.7 for a metal's p."}, "notes": ["Our DFT code projects the states on free atoms' orbitals, made orthogonal by Löwdin's method, and our own script averages over energy, so counts and shares are approximate.", "A shell's centre is the mean energy of the middle 80% of its filled states, over all its element's atoms, and its marks are the means around their 10% and 90% points. Its count includes its share of the bonds, so a formally empty shell has one too.", "Energies are from the valence-band top, and states are counted down to −17 eV. A shell may have gaps between its marks, so its centre is a mean and needn't be a level. Weight in a distant band can pull a mark far out, and the centre too.", "The shares of the highest filled and the lowest empty state are means over any states that are degenerate with them. Those within 0.3 eV can differ, since a flatter band nearby can outweigh that state.", "The rest of the states lies in shells that aren't named, such as most elements' outer s, or in no orbital, as between the atoms. Most metals' empty p shells aren't projected on, so their neighbours' counts and shares take in part of that weight.", "The empty d shell of Sr is projected on for the shares, and not for the counts.", "The d shells of Sr and Pm are wide enough to take in part of the neighbours' states, so their weight in the filled states can be too high.", "The remaining notes are on the crystal's structure and ground state.", "Pm is calculated as trivalent, with its 4f electrons held in the core, so their moment and levels are left out. Its PAW file is pslibrary's, regenerated with an added f projector that was set by agreement with VASP.", "The gap in r²SCAN+rVV10 is usually too narrow, but the 4f levels that are left out, above all Pr's and Tb's, can really lie inside a wide gap, and make the real one narrower still."], "values": {"filled_shells": {"K 3p": {"electrons_per_atom": 6.0, "centre_eV": -10.82, "lower_mark_eV": -10.8, "upper_mark_eV": -10.8}, "Pm 5d": {"electrons_per_atom": 1.6, "centre_eV": null, "lower_mark_eV": null, "upper_mark_eV": -1.0}, "Cl 3p": {"electrons_per_atom": 5.6, "centre_eV": -0.92, "lower_mark_eV": -1.7, "upper_mark_eV": -0.3}}, "shares_within_0.3_eV_of_the_valence_band_top_percent": {"Cl 3p": 98, "Sr 4d": 1, "Pm 5d": 1, "the rest": 1}, "shares_within_0.3_eV_of_the_conduction_band_bottom_percent": {"Pm 5d": 80, "Cl 3p": 10, "Sr 4d": 4, "the rest": 6}, "shares_of_the_highest_filled_state_percent": {"Cl 3p": 99, "the rest": 1}, "shares_of_the_lowest_empty_state_percent": {"Pm 5d": 73, "Sr 4d": 10, "Cl 3p": 9, "the rest": 8}}, "structure": {"cell": {"a": 7.369, "c": 12.489}, "sites": [["K", "2b", 0, 0, 0], ["Sr", "2c", "1/3", "2/3", 0.25], ["Pm", "2d", "2/3", "1/3", 0.25], ["Cl", "12i", 0.0166, 0.37, 0.6288]], "relaxed_in": "r²SCAN+rVV10", "starting_structure": "a calculated one from the Alexandria database"}, "ground_state": {"method": "r²SCAN+rVV10", "program": "our DFT code", "energy_above_hull_meV_per_atom": 81, "magnetic_order_without_4f_moments": "none"}, "notes_on_the_results": {"notes": ["Part of Pm 5d lies far down, among the s bands, which pull its lower mark down to −13.1 eV, and can pull its centre too, which comes out at −2.87 eV, so neither is given as a value.", "The highest energy at which K 3p holds most of the states is −10.80 eV, and the next band begins 8.80 eV above that."]}, "run_times": {"this_property": ["Our DFT code, r²SCAN+rVV10 single point with density of states, 2 runs (18 atoms, 48 k-points, 405-point k-mesh for the density of states): 54 s to 1.9 min each on 16 vCPUs (Intel Xeon).", "Of these, the runs added for the analysis of the shells (methods run: r²SCAN+rVV10) used 14 vCPU-minutes.", "Of these, the runs added for the analysis of the band edges (methods run: r²SCAN+rVV10) used 30 vCPU-minutes.", "A calculation may also rest on runs that weren't added for it."]}}